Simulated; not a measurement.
{"property": "migration barrier of a dopant or an impurity", "host": "Au", "host_structure": "fcc", "guest": "Cu", "defect": "Cu on a site of Au, paired with a vacancy of Au", "definition": "The highest point of the lowest path that was found on which the guest can travel without end in at least one direction, counted from the defect's lowest form (a form is a relaxed local minimum). As for diffusion in equilibrium, the path needn't pass through that form, though a guest that starts there has to get out of it first. Only paths on which the vacancy stays within 4.2 Å of the guest's site count, so the path has any way that the vacancy needs round the guest as well as their exchange. It leaves out the energy to form the vacancy.", "method": "Plane-wave PAW DFT in our DFT code, on the host's r²SCAN lattice, with the supercell fixed and all atoms free. Forms were relaxed from many starts and joined by climbing-image elastic bands, in r²SCAN at 420 eV, in 108 sites with 2×2×2 k-points. In all it took 7 relaxations and 9 bands in r²SCAN. r²SCAN's barrier is from single points on the deciding structures, at 520 eV with 4×4×4 k-points. It has no spin polarisation. There is no zero-point, thermal, spin–orbit or added dispersion term.", "known_errors": "r²SCAN missed 10 measured activation energies of solutes in Cu and Al by 0.23 eV on average (at worst 0.56 too low). No other host was checked. The search can miss a lower form or path. A second one, with other random starts and twice the effort, moved 3 of 97 barriers by over 0.1 eV. VASP, on the same structures, came within 0.02 eV of 18 r²SCAN barriers of closed-shell defects in hosts with a gap, on average, and 0.11 at worst.", "migration_barrier_eV": {"r2SCAN": 0.51}, "r2SCAN_barrier_is_for_travel": "in all three dimensions", "highest_hop_in_which_the_guest_moves": {"top_over_the_lowest_form_eV": {"r2SCAN": 0.51}, "top_over_its_own_lower_end_in_r2SCAN_as_relaxed_eV": 0.4}, "diffusion_by_thermal_vacancies": {"about": "The activation energy is the formation energy, less the binding (positive if they attract), plus the migration barrier, all in r²SCAN.", "r2SCAN_vacancy_formation_eV": 0.46, "r2SCAN_binding_of_the_lowest_pair_eV": 0.01, "r2SCAN_activation_energy_eV": 0.96}, "directions": {"about": "These are r²SCAN's as relaxed, and those by extent count from form A. Directions and planes are in the conventional cell, and stand for their equivalents, which together may span more dimensions than one path does. All but the lowest had a lighter search, and so are upper bounds.", "r2SCAN_barriers_by_extent_of_travel_eV": {"in all three dimensions": 0.48}}, "path": {"about": "Structures and energies here are r²SCAN's as relaxed, before the final single points, and energies count from form A. A letter stands for all of a form's copies by symmetry, and a hop may be taken either way. Up to five of the lowest forms are listed, with those on the path. Other atoms than those named may lie well off their sites.", "forms": {"A": {"r2SCAN_energy_eV": 0.0, "is": "Cu on a site of Au, with a site of Au empty 4.1 Å from its own. Nearest to the guest are 12 Au at 2.84 to 2.88 Å."}, "B": {"r2SCAN_energy_eV": 0.08, "is": "Cu on a site of Au, with a site of Au empty 2.9 Å from its own. Nearest to the guest are 11 Au at 2.80 to 2.86 Å."}}, "hops": [{"hop": 1, "between": ["B", "B"], "largest_moves": "Cu by 3.0 Å", "r2SCAN_energies_along_it_eV": [0.08, 0.18, 0.36, 0.48, 0.47, 0.36, 0.18, 0.08], "is_the_highest": true}, {"hop": 2, "between": ["B", "B"], "largest_moves": "Au by 2.6 Å", "r2SCAN_energies_along_it_eV": [0.08, 0.15, 0.27, 0.37, 0.36, 0.27, 0.15, 0.08]}], "a_sequence_of_hops_that_repeats": [1, 2], "at_the_highest_saddle": "Nearest to the guest are 4 Au at 2.55 to 2.56 Å and 4 Au at 3.07 to 3.10 Å.", "r2SCAN_top_of_the_lowest_path_found_that_passes_through_A_as_relaxed_eV": 0.54}, "r2SCAN_as_relaxed_by_sites_in_the_supercell_eV": {"108": 0.48}, "structures": {"about": "The cells are the host's r²SCAN ones. The atoms are those within 4.5 Å of the guest, in Å from it, as r²SCAN relaxed them. The saddle needn't lie beside the lowest form.", "space_group": "Fm-3m (225)", "conventional_cell_ang": [[4.125, 0.0, 0.0], [0.0, 4.125, 0.0], [0.0, 0.0, 4.125]], "supercell_ang": [[0.0, 0.0, 12.374], [12.374, 0.0, 0.0], [0.0, 12.374, 0.0]], "lowest_form": ["Cu 0.00 0.00 0.00", "Au 0.01 -2.01 2.01", "Au 0.01 -2.01 -2.01", "Au 0.01 2.01 2.01", "Au 0.01 2.01 -2.01", "Au -2.04 -1.98 0.00", "Au -2.04 1.98 0.00", "Au -2.04 0.00 1.98", "Au -2.04 0.00 -1.99", "Au 2.05 -2.02 0.00", "Au 2.05 0.00 2.02", "Au 2.05 2.02 0.00", "Au 2.05 0.00 -2.02", "Au 0.03 -4.13 0.00", "Au 0.03 0.00 4.13", "Au 0.03 4.14 0.00", "Au 0.03 0.00 -4.14", "Au 4.17 0.00 0.00"], "highest_saddle": ["Cu 0.00 0.00 0.00", "Au -1.01 1.01 -2.12", "Au -1.01 1.01 2.12", "Au 1.02 -1.02 -2.11", "Au 1.02 -1.02 2.11", "Au -0.91 2.93 0.00", "Au -2.94 0.91 0.00", "Au 2.95 -0.93 0.00", "Au 0.93 -2.96 0.00", "Au 1.04 3.04 -2.05", "Au 1.04 3.04 2.05", "Au -3.04 -1.05 -2.05", "Au -3.04 -1.05 2.05", "Au 3.06 1.03 2.05", "Au 3.06 1.03 -2.05", "Au -1.03 -3.06 -2.05", "Au -1.03 -3.06 2.05", "Au 3.05 3.03 0.00", "Au -3.03 -3.05 0.00", "Au 1.05 1.03 4.15", "Au 1.05 1.03 -4.15", "Au -1.03 -1.05 4.15", "Au -1.03 -1.05 -4.15"]}, "warnings_in_any_run_including_those_set_aside": {"cutoff_below_recommended": "The cutoff of 420 eV is below the recommended 500 eV."}, "run_times": ["a stretch of the search, which is many r²SCAN relaxations and elastic bands, in our DFT code (107 atoms): 6,138 s on 32 vCPUs (AMD EPYC).", "r²SCAN single point, at the higher cutoff and on the finer mesh, in our DFT code, 4 runs (107 atoms): 472 to 534 s each on 16 vCPUs (AMD EPYC).", "r²SCAN relaxation and single point of a cell without the pair, in our DFT code, 3 runs (107 to 108 atoms): 552 to 727 s each on 16 vCPUs (AMD EPYC)."]}